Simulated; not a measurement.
{"formula": "Ag5ScF8", "space_group": "C2", "property": "effective masses", "method": {"name": "r²SCAN without spin–orbit coupling or phonons, as the bare bands' conductivity masses, averaged over each edge's carriers at 300 K", "program": "The DFT code and BoltzTraP2 26.3.1"}, "notes": ["A carrier's mass is the harmonic mean over directions.", "The distance to the next band is the least at one k-point, among the states within 0.1 eV of the edge.", "A density-of-states mass gives the effective density of states at 300 K, and can lie under the conductivity mass where a band isn't parabolic.", "Values are capped at 50 mₑ. A heavier mass is only rough, and the interpolation's noise can make it far too light.", "Coordinates of k are in the reciprocal axes of the conventional cell.", "The remaining notes are on the crystal's structure and ground state.", "r²SCAN puts Cu's and Ag's filled d levels too high, so such a compound's gap is typically 1 to 2 eV too narrow, and can close."], "caution": "Some of these results are doubtful; see the notes after them.", "structure": {"cell": {"a": 9.285, "b": 7.385, "c": 7.308, "beta": 125.32}, "sites": [["Ag", "2a", 0, 0, 0], ["Ag", "4c", 0.1649, 0.2396, 0.5366], ["Ag", "4c", 0.1527, 0.4824, 0.9844], ["Sc", "2b", 0, 0.7411, 0.5], ["F", "4c", 0.0013, 0.7457, 0.2223], ["F", "4c", 0.0999, 0.1983, 0.8356], ["F", "4c", 0.1863, 0.5468, 0.6514], ["F", "4c", 0.1976, 0.9225, 0.6272]], "relaxed_in": "r²SCAN", "starting_structure": "a calculated one from the Alexandria database"}, "values": {"electron_mass_mₑ": 0.54, "electron_masses_by_direction_mₑ": {"along b": 0.48, "at 3° from the normal to the ab plane": 0.53, "at 3° from a": 0.63}, "electron_density_of_states_mass_mₑ": 0.54, "effective_density_of_conduction_states_at_300_K_per_cm3": 9.9e+18, "conduction_bottom_at": "Γ", "distance_to_the_next_conduction_band_eV": 3.35, "hole_mass_mₑ": 20, "hole_masses_by_direction_mₑ": {"at 10° from c": 14, "along b": 16, "at 10° from the normal to the bc plane": "over 50"}, "hole_density_of_states_mass_mₑ": 14, "effective_density_of_valence_states_at_300_K_per_cm3": 1.3e+21, "valence_top_at": "zone-boundary point k = (1, 0, 0)", "distance_to_the_next_valence_band_eV": 0.07}, "ground_state": {"method": "r²SCAN", "program": "dft", "energy_above_hull_meV_per_atom": 29, "magnetic_order": "none"}, "notes_on_the_results": {"notes": ["Holes, whose edge lies at the zone-boundary point k = (1, 0, 0): 14.4 mₑ at 10° from c, 15.8 along b and 64 at 10° from the normal to the bc plane, with a harmonic mean of 20.3. Their density-of-states mass, with all bands and valleys, is 13.6 mₑ. At the edge's own wavevector, the next band lies 0.10 eV lower. Among the states within 0.1 eV of the edge, that vertical distance falls to about 0.07 eV.", "The gap of these bands, 1.36 eV, is well under HSE06's with spin–orbit coupling, 2.72, so their edges may be other states than the real ones, or have other shapes.", "The remaining notes are on the crystal's structure and ground state.", "Another structure of this formula, one built by analogy with a form of TlAg₅F₈, in space group I-4, lies 13 meV per atom below the crystal."], "on_the_method": {"known_error": "We have no test on bands as narrow as its holes', whose masses depend strongly on the functional, and whose real carriers often hop as small polarons."}}, "run_times": {"this_property": ["r²SCAN single point with band energies, 5 runs (14 atoms, 45 k-points): from 11 s (bands at 76 k-points) to 29 s (bands at 320 k-points) on 16 vCPUs (AMD EPYC), summing to 99 s.", "BoltzTraP2, band interpolation and Boltzmann transport (14 atoms, 8 bands, 353 irreducible k-points): 7 s on 4 vCPUs (AMD EPYC).", "Together these used 27 vCPU-minutes."]}}